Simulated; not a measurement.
{"material": "amorphous As₁₇Te₈₃", "family": "infrared chalcogenide glasses", "design": {"base": "Te", "second": "As", "second_percent": 17, "third": null, "third_percent": 0, "fourth": null, "fourth_percent": 0}, "nominal_atomic_percent": {"As": 17.0, "Te": 83.0}, "method": "One cell of this glass, which learned potentials quenched from the melt and DFT then relaxed. One cell's values scatter about the glass's. The melts were cooled under a load, which was chosen to bring six trial glasses near their measured densities. So fast a quench leaves more disorder than a real glass has, and the composition may really crystallise or unmix. VASP then calculated the cells in r²SCAN+rVV10 at one k-point, without spin. A cell counts as relaxed if no force is over 0.15 eV/Å. A learned potential proposes how the ions follow a strain or a field, and directions in which it slides are pinned. That can leave one cell's modulus a fifth too high. The moduli are Voigt's averages, an upper bound. Neighbours are counted within 0.4 Å of the sum of their covalent radii but not across four-membered rings, and their means are over the atoms. The mean bond length averages each kind of bond's median. The formation energy is from the elements' crystals and molecules, whose runs had their own cutoff and k-meshes, with no correction. The electrons' responses are plain r²SCAN's. The spectrum is of independent electrons on a finer mesh, with the empty bands raised by HSE06's shift. Tauc's line is fitted where α is 100,000 to 400,000 per cm. The index is at 1550 nm, from that spectrum alone. The index leaves out the defects' absorption, below the Tauc gap or under 0.25 eV in r²SCAN. A nearly gapless cell's index can be a fifth from the others'.", "check_against_measurements": {"summary": "Against measurements on chalcogenide films and glasses, this method's mean error, and its root-mean-square error in a change, were: density 3% low and 4% (32 cases, and 1 with no value); Young's modulus 14% low and 20% (32 cases); index 7% high and 11% (18 cases); dielectric constant κ 4% high and 24% (8 cases, and 2 with no value); Tauc gap 22% low and 29% (27 cases). Over amorphous materials of all sorts, they were 1% high and 2% for 50 bond lengths, and 1% high and 13% for 53 coordination numbers. Between like materials the Tauc gap did no better than predicting no change. There were too few cases to judge dielectric constant κ. No formation energy or thermal conductivity was compared.", "properties": {"density": {"bar": "met", "least_change_taken_as_resolved": "10%"}, "Young's modulus": {"bar": "missed, with an error in a change of 20%, against a bar of 13% and 44% for predicting no change", "least_change_taken_as_resolved": "22%"}, "refractive index": {"bar": "missed, with an error in a change of 11%, against a bar of 3.5% and 22% for predicting no change", "least_change_taken_as_resolved": "13%"}, "mean bond length": {"bar": "missed, with an error in a change of 2.7% among films, against a bar of 2% and 22% for predicting no change", "least_change_taken_as_resolved": "4%"}, "mean coordination number": {"bar": "missed, with an error in a change of 13% (15% among films), against a bar of 10% and 69% for predicting no change", "least_change_taken_as_resolved": "17%"}}, "failed": {"Tauc gap, between like materials": "an error in a change of 29%, against a bar of 9% and 24% for predicting no change"}}, "atoms_in_the_cell": {"As": 16, "Te": 81}, "density_g_per_cm3": 5.536, "youngs_modulus_gpa": 17.563, "mean_coordination": 2.33, "mean_bond_length_angstrom": 2.765, "formation_energy_ev_per_atom": 0.121, "bulk_modulus_gpa": 15.611, "shear_modulus_gpa": 6.691, "failures": [], "structure_from_the_learned_potential": {"cubic_cell_side_angstrom": 14.831, "positions_angstrom": {"As": [[5.054, 6.279, 6.511], [11.605, 7.893, 6.84], [3.119, 9.357, 0.364], [10.505, 11.648, 8.989], [11.617, 11.206, 1.477], [2.831, 4.703, 10.627], [8.744, 4.954, 5.21], [9.584, 2.015, 13.751], [7.022, 0.335, 7.088], [0.528, 12.281, 1.335], [4.82, 7.378, 8.753], [10.08, 2.158, 2.179], [2.745, 3.692, 14.027], [4.944, 14.367, 10.617], [6.398, 9.12, 11.565], [11.318, 14.343, 11.059]], "Te": [[10.628, 13.085, 14.657], [1.24, 5.92, 2.35], [8.629, 3.971, 12.201], [0.435, 3.472, 11.157], [9.982, 7.323, 13.747], [6.051, 12.709, 7.328], [7.278, 8.366, 7.806], [10.724, 5.651, 7.944], [8.635, 10.225, 12.392], [3.808, 1.014, 5.351], [0.442, 10.429, 13.705], [2.114, 10.735, 9.845], [8.813, 7.616, 4.966], [8.528, 14.167, 1.81], [3.938, 5.282, 3.01], [4.561, 10.845, 12.478], [3.085, 1.178, 11.514], [12.163, 9.029, 13.609], [6.776, 4.349, 6.934], [12.492, 1.227, 1.918], [3.751, 9.878, 6.923], [5.87, 2.851, 12.568], [9.569, 14.729, 7.782], [0.928, 14.578, 9.932], [8.787, 6.826, 9.576], [14.505, 9.571, 2.846], [1.619, 12.718, 12.486], [2.368, 6.219, 13.357], [5.677, 8.702, 0.928], [12.382, 12.411, 12.421], [0.54, 1.467, 7.57], [2.302, 8.527, 2.832], [1.179, 8.522, 11.229], [2.556, 13.363, 5.134], [2.758, 4.896, 6.366], [0.376, 10.966, 5.268], [9.452, 2.274, 9.49], [10.787, 4.745, 2.262], [4.893, 4.257, 0.554], [11.711, 2.593, 5.979], [1.868, 1.916, 2.796], [0.045, 13.645, 3.838], [14.412, 12.385, 8.474], [13.492, 3.008, 3.876], [13.193, 14.517, 7.046], [13.455, 6.71, 5.378], [11.969, 11.045, 5.653], [9.595, 1.303, 4.607], [1.839, 6.631, 9.127], [6.998, 4.198, 3.341], [8.296, 12.129, 10.345], [6.906, 11.918, 1.284], [0.894, 14.498, 14.614], [12.197, 3.037, 9.976], [14.458, 5.574, 12.918], [14.112, 4.423, 6.912], [0.575, 3.279, 0.697], [12.547, 1.481, 12.26], [11.095, 9.359, 10.204], [3.498, 13.534, 8.553], [5.593, 9.599, 4.803], [5.769, 5.563, 10.466], [1.376, 8.424, 6.316], [5.695, 0.762, 3.334], [11.002, 7.843, 3.125], [11.222, 5.442, 12.018], [8.32, 5.469, 1.223], [6.094, 12.328, 4.258], [9.404, 9.822, 1.905], [6.286, 1.463, 9.377], [13.297, 8.811, 8.647], [5.897, 7.208, 13.299], [8.994, 14.725, 12.33], [11.676, 12.864, 3.562], [9.34, 11.103, 6.663], [5.906, 12.981, 13.517], [3.576, 0.358, 1.266], [3.21, 3.1, 8.443], [3.104, 11.694, 1.637], [7.1, 1.318, 14.685], [13.904, 7.658, 0.412]]}}, "structure_relaxed_by_dft": {"cubic_cell_side_angstrom": 15.125, "positions_angstrom": {"As": [[5.581, 5.838, 6.16], [11.451, 7.851, 6.783], [3.143, 9.822, 0.45], [10.396, 11.828, 8.791], [11.745, 11.078, 1.398], [2.391, 5.003, 11.08], [9.075, 4.619, 4.802], [9.815, 1.945, 13.906], [7.385, 0.063, 7.18], [1.101, 12.86, 1.781], [5.208, 6.979, 8.338], [10.371, 1.932, 2.033], [2.699, 4.072, 14.477], [5.096, 14.823, 10.888], [5.813, 9.299, 11.429], [11.489, 14.401, 11.259]], "Te": [[11.028, 13.135, 15.034], [1.334, 6.329, 2.481], [9.156, 3.933, 12.214], [0.356, 3.476, 11.754], [10.239, 7.139, 13.644], [6.443, 12.752, 7.472], [7.224, 8.604, 7.741], [10.864, 5.562, 8.011], [8.23, 10.106, 11.995], [4.251, 0.904, 5.711], [0.194, 11.751, 14.727], [1.524, 10.886, 10.665], [8.941, 7.331, 4.783], [8.515, 14.184, 1.8], [4.022, 5.933, 3.029], [4.354, 11.239, 12.581], [3.692, 1.727, 11.844], [12.21, 9.033, 13.751], [7.339, 3.998, 6.735], [12.846, 1.071, 1.849], [3.435, 10.18, 8.049], [5.996, 3.131, 13.07], [9.975, 14.794, 7.835], [1.206, 0.646, 10.444], [8.97, 6.878, 9.701], [0.103, 10.582, 2.976], [1.588, 13.73, 13.262], [1.991, 6.529, 13.776], [5.639, 8.926, 0.548], [12.248, 12.302, 12.604], [0.996, 1.95, 7.936], [2.455, 9.083, 2.959], [0.232, 8.549, 11.34], [2.658, 13.673, 5.483], [3.173, 4.786, 6.072], [0.27, 11.484, 5.962], [9.81, 2.008, 9.535], [10.948, 4.562, 2.016], [4.933, 4.636, 0.584], [12.283, 2.581, 5.886], [3.041, 2.222, 3.455], [0.226, 14.737, 4.814], [15.008, 12.648, 8.676], [13.739, 3.082, 3.548], [13.951, 14.987, 7.255], [13.362, 6.973, 5.168], [11.974, 10.973, 5.636], [10.028, 1.31, 4.561], [1.27, 6.747, 9.497], [7.121, 4.004, 3.152], [8.358, 12.389, 10.372], [7.16, 11.982, 0.812], [1.442, 0.506, 0.151], [12.499, 2.675, 10.027], [14.435, 5.726, 13.904], [14.253, 4.833, 6.695], [1.136, 3.57, 1.406], [12.769, 1.249, 12.428], [10.87, 9.405, 10.021], [3.028, 13.787, 9.508], [5.188, 9.576, 5.884], [6.45, 5.495, 10.086], [1.232, 9.022, 6.854], [6.443, 15.121, 3.755], [10.949, 7.735, 2.866], [11.685, 5.152, 12.192], [8.458, 5.198, 0.954], [5.89, 12.434, 4.691], [9.409, 9.84, 1.688], [6.402, 1.337, 9.252], [13.153, 8.862, 8.583], [5.727, 7.438, 13.343], [9.197, 14.934, 12.576], [12.072, 12.709, 3.474], [9.289, 11.431, 6.401], [6.174, 13.087, 13.436], [3.986, 0.296, 1.62], [3.262, 3.675, 8.716], [3.649, 12.225, 1.578], [7.27, 1.336, 14.801], [13.85, 7.894, 0.545]]}}, "run_times": ["melt and quench on a learned NEP in LAMMPS, and an anneal on PET-MAD-S 1.6, 6 runs (97 to 104 atoms): 600 to 1,588 s each on 4 vCPUs (AMD EPYC, Intel Xeon).", "r²SCAN+rVV10 relaxation in VASP, 6 runs (97 to 104 atoms): 983 to 2,358 s each on 16 vCPUs (AMD EPYC, Intel Xeon).", "a step, with no result, 4 runs: 92 to 138 s each on 16 vCPUs (AMD EPYC).", "r²SCAN+rVV10 elastic constants in VASP, 6 runs (97 to 104 atoms): 1,019 to 1,418 s each on 16 vCPUs (AMD EPYC, Intel Xeon).", "HSE06 levels in VASP, 4 runs (97 to 104 atoms): 208 to 316 s each on 16 vCPUs (AMD EPYC, Intel Xeon).", "r²SCAN optical spectrum in VASP, 4 runs (97 to 104 atoms): 489 to 948 s each on 16 vCPUs (AMD EPYC, Intel Xeon)."]}